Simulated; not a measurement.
{"formula": "BaMnP2S8", "space_group": "P-3", "property": "lattice thermal conductivity", "of": {"temperature_K": 300}, "method": {"name": "the phonons' Boltzmann equation with three-phonon, four-phonon and isotope scattering but none by spins, and wave-like tunnelling between branches, on forces from r²SCAN", "program": "The DFT code, phono3py 4.13 and FourPhonon 1.3, with our own scripts for the force constants", "known_error": "In our test of r²SCAN near 300 K on 44 crystals that are bonded in three dimensions, it lay typically 13% above single crystals' measured values and 50% above polycrystals', and one in ten was off by a factor of 2. None of those was a metal or a magnet, or held hydrogen."}, "notes": ["The crystal is taken as perfectly ordered, and any mixing of its elements on one kind of site, as in a solid solution, would usually lower the conductivity, and greatly if their masses differ widely.", "The conductivity is a mean over directions, for the perfect lattice as it is at 0 K, whether or not that survives to this temperature.", "The forces are those of the ferromagnetic state that was calculated, at 0 K. Heat that the spins carry is left out, and so is their scattering of phonons. That scattering would lower the lattice's part, above all where the spins are disordered. In our test at 300 K, MnF₂, MnO and MnTe, and NiO and Fe₂O₃ with a U, came out at 0.7 to 1.4 times their measured conductivities, but Cr₂O₃ at 3.4 times.", "The strongest bonds set the cubic forces' share, which says little of a loosely held atom.", "The carriers' medians are weighted by the heat that each mode carries, and that of the free path needn't be the product of the other two. These medians follow whichever modes still carry the heat, so more scattering can raise them.", "Branches are counted from the lowest at each wavevector.", "The phonons' mesh has 847 wavevectors, and a listed mode's share of the heat is that of all its equivalent wavevectors together. The modes nearest Γ also stand for the longer waves that the mesh misses, so their shares, and those of the lowest frequencies, depend on the mesh.", "Tunnelling between branches is in the conductivity, and is left out of the shares of the heat and of the medians.", "An element's sites are numbered in the order in which the structure lists them.", "The heat capacity and the diffusivity too are the vibrations' alone.", "Wavevectors q are in the reciprocal axes of the conventional cell.", "The remaining notes are on the crystal's structure and ground state.", "r²SCAN can choose the wrong magnetic order, or give one to a crystal that really has none."], "caution": "Some of these results are doubtful; see the notes after them.", "values": {"conductivity_W_per_m_K": 1.3, "conductivity_by_axis_W_per_m_K": {"a": 1.5, "b": 1.5, "c": 0.88}, "isotopically_pure_conductivity_W_per_m_K": 1.3, "conductivity_in_100_nm_grains_W_per_m_K": 1.1, "conductivity_by_axis_within_one_100_nm_grain_W_per_m_K": {"a": 1.3, "b": 1.3, "c": 0.7}, "frequency_below_which_heat_is_carried_in_100_nm_grains_cm-1": {"50%": 58, "90%": 217}, "percent_of_heat_by_the_lowest_three_branches_in_100_nm_grains": 52, "lattice_thermal_diffusivity_mm2_per_s": 0.79, "isochoric_heat_capacity_MJ_per_m3_K": 1.67, "heat_carriers": {"median_free_path_nm": 9.8, "median_speed_km_per_s": 2.2, "median_lifetime_ps": 4.4, "percent_of_heat_capacity_that_carries_half_the_heat": 0.83}, "frequency_below_which_heat_is_carried_cm-1": {"50%": 45, "90%": 201}, "percent_of_heat_by_frequency_cm-1": {"0 to 50": 55, "50 to 100": 18, "100 to 150": 12, "150 to 200": 6, "200 to 250": 3, "250 to 300": 3, "over 300": 3}, "percent_of_heat_by_branch": {"1": 19, "2": 22, "3": 20, "4": 2, "5": 4, "6": 4, "7 to 36": 28}, "modes_that_carry_the_most_heat": [{"branch": 3, "at": "q = (1/11, 0, 0)", "equivalent_wavevectors": 6, "frequency_cm-1": 30, "speed_km_per_s": 4.7, "lifetime_ps": 16, "percent_of_heat": 6.7}, {"branch": 2, "at": "q = (1/11, 0, 0)", "equivalent_wavevectors": 6, "frequency_cm-1": 19, "speed_km_per_s": 3.3, "lifetime_ps": 28, "percent_of_heat": 5.8}, {"branch": 1, "at": "q = (1/11, 0, 0)", "equivalent_wavevectors": 6, "frequency_cm-1": 16, "speed_km_per_s": 2.8, "lifetime_ps": 33, "percent_of_heat": 4.9}, {"branch": 3, "at": "q = (1/11, 0, 1/7)", "equivalent_wavevectors": 6, "frequency_cm-1": 39, "speed_km_per_s": 4.3, "lifetime_ps": 9.1, "percent_of_heat": 2.8}, {"branch": 2, "at": "q = (0, 1/11, 1/7)", "equivalent_wavevectors": 6, "frequency_cm-1": 26, "speed_km_per_s": 3.2, "lifetime_ps": 16, "percent_of_heat": 2.7}, {"branch": 3, "at": "q = (0, 1/11, 1/7)", "equivalent_wavevectors": 6, "frequency_cm-1": 35, "speed_km_per_s": 4.1, "lifetime_ps": 8.9, "percent_of_heat": 2.4}, {"branch": 3, "at": "q = (0, 0, 1/7)", "equivalent_wavevectors": 2, "frequency_cm-1": 22, "speed_km_per_s": 3.8, "lifetime_ps": 23, "percent_of_heat": 2.2}, {"branch": 2, "at": "q = (1/11, 0, 1/7)", "equivalent_wavevectors": 6, "frequency_cm-1": 22, "speed_km_per_s": 2.6, "lifetime_ps": 18, "percent_of_heat": 2.0}], "heat_capacity_weighted_anharmonic_linewidth_percent_of_frequency": 3.0, "cubic_forces_at_classical_thermal_displacements_percent_of_harmonic": 18, "four_phonon_percent_of_heat_carrying_phonons_scattering": 9, "tunnelling_percent_of_conductivity": 18}, "structure": {"cell": {"a": 5.882, "c": 8.662}, "sites": [["Ba", "1a", 0, 0, 0], ["Mn", "1b", 0, 0, 0.5], ["P", "2d", "1/3", "2/3", 0.2726], ["S", "2d", "1/3", "2/3", 0.0418], ["S", "6g", 0.0026, 0.3217, 0.6657]], "relaxed_in": "r²SCAN", "starting_structure": "a calculated one from the Alexandria database"}, "ground_state": {"method": "r²SCAN", "program": "dft", "energy_above_hull_meV_per_atom": 98, "magnetic_order": "ferromagnetic", "kind_of_order_is_decided_in_this_method": false}, "notes_on_the_results": {"notes": ["The force constants were fitted to the forces in 118 randomly displaced supercells, without the long-range forces of Born charges, which couldn't be calculated.", "The conductivity would be 9% higher without four-phonon scattering, and unchanged in the relaxation-time approximation.", "Our own correction for the longest sound waves, which phono3py's mesh samples poorly, gives 12% of the conductivity.", "The grains' walls are taken to scatter every phonon. The conductivity in grains includes 0.24 W/(m K) of tunnelling, which was calculated again with the walls' scattering added to the modes' widths. The values by axis within one grain include tunnelling.", "Tunnelling isn't calculated again for the mean values without four-phonon scattering and with one isotope of each element, but is held at 0.23 W/(m K).", "By the fitted force constants, the lowest optical mode at Γ is 66 cm⁻¹, moving the atoms mostly perpendicular to c, with 58% of its kinetic energy on Ba and 28% on S (26% on S2); and the lowest mode of the waves that double the cell, at A, is 47 cm⁻¹, moving the atoms mostly perpendicular to c, with 76% of its kinetic energy on Ba and 21% on S (12% on S1). A mode can be low because its atoms are heavy, so these shares needn't show which atom is held most loosely.", "A separate calculation of its harmonic spectrum, by frozen waves, found no imaginary mode at its own wavevectors.", "The remaining notes are on the crystal's structure and ground state.", "The magnetic order is undecided, since the lowest states are too close to rank with confidence.", "The gap depends on the order: in r²SCAN and on the same k-points, another state, with opposed spins and no net moment, has a gap that is 0.06 eV wider.", "Without a U, the gap in r²SCAN of a compound with moments on an open d shell can be several times too narrow."]}, "run_times": {"this_property": ["Drawing of randomly displaced supercells: 2 s on 4 vCPUs (AMD EPYC).", "r²SCAN single point, 122 runs (spin-polarised): from 17 s (36 atoms, 3×3×3 k-mesh) to 2.7 min (60 atoms, 30 k-points) on 16 vCPUs, summing to 84 min.", "PBEsol+U single point, 8 runs (12 atoms, spin-polarised): from 8 s to 23 s (both of those: 36 k-points) on 4 vCPUs (Intel Xeon), summing to 2.1 min.", "PBEsol+U single point (12 atoms, 375 k-points, spin-polarised): 9 s on 16 vCPUs (AMD EPYC).", "PBEsol+U search for the lowest filling of the orbitals, 2 runs (12 atoms, 12 k-points, spin-polarised, light settings): 7 to 8 s each on 4 vCPUs (Intel Xeon).", "PBEsol+U relaxation, 2 runs (12 atoms, spin-polarised): 14 s (81 k-points, 7 steps) and 23 s (192 k-points, 4 steps) on 16 vCPUs.", "PBEsol+U single point with band energies, 5 runs (12 atoms, 375 k-points, spin-polarised): from 8 s (bands at 7 k-points) to 21 s (bands at 180 k-points) on 16 vCPUs (AMD EPYC), summing to 57 s.", "phono3py and FourPhonon, phonon Boltzmann transport with three-phonon scattering and randomly sampled four-phonon processes, after a fit of force constants to given forces (12 atoms, 847 three-phonon q-points): 6.4 min on 16 vCPUs (AMD EPYC).", "Together these used 25 vCPU-hours."]}}